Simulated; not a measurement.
{"formula": "CsAgCl2", "space_group": "Cmcm", "property": "orbital make-up of the electronic states", "method": {"name": "r²SCAN+rVV10, with Löwdin's projections of the states", "program": "our DFT code", "known_error": "In our tests on 61 crystals, our DFT code and VASP agreed within 0.05 eV on a centre and 1 point on a share nine times in ten, but another choice of orbitals often changes a share by 10 to 60% of itself, and typically moves a centre by 0.1 eV, or by 0.3 for an early metal's d and 0.7 for a metal's p."}, "notes": ["Our DFT code projects the states on free atoms' orbitals, made orthogonal by Löwdin's method, and our own script averages over energy, so counts and shares are approximate.", "A shell's centre is the mean energy of the middle 80% of its filled states, over all its element's atoms, and its marks are the means around their 10% and 90% points. Its count includes its share of the bonds, so a formally empty shell has one too.", "Energies are from the valence-band top, and states are counted down to −12 eV, or −17 for Cs 5p and Cl 3p. A shell may have gaps between its marks, so its centre is a mean and needn't be a level. Weight in a distant band can pull a mark far out, and the centre too.", "The shares of the highest filled and the lowest empty state are means over any states that are degenerate with them. Those within 0.3 eV can differ, since a flatter band nearby can outweigh that state.", "The empty d shell of Cs isn't projected on, so the other atoms' shares take in part of that weight.", "These states are calculated without spin–orbit coupling, which would split Cs 5p.", "The remaining notes are on the crystal's structure and ground state.", "r²SCAN+rVV10 puts Cu's and Ag's filled d levels too high, so such a compound's gap is typically 1 to 2 eV too narrow, and can close."], "caution": "Some of these results are doubtful; see the notes after them.", "values": {"filled_shells": {"Cs 5p": {"electrons_per_atom": 6.0, "centre_eV": -7.53, "lower_mark_eV": -7.8, "upper_mark_eV": -7.1}, "Ag 4d": {"electrons_per_atom": 9.9, "centre_eV": -2.02, "lower_mark_eV": -3.7, "upper_mark_eV": -0.7}, "Cl 3p": {"electrons_per_atom": 5.7, "centre_eV": -2.58, "lower_mark_eV": -4.0, "upper_mark_eV": -0.8}}, "shares_within_0.3_eV_of_the_valence_band_top_percent": {"Cl 3p": 51, "Ag 4d": 48, "the rest": 1}, "shares_within_0.3_eV_of_the_conduction_band_bottom_percent": {"Cl 3p": 8, "Ag 4d": 1, "the rest": 91}, "shares_of_the_highest_filled_state_percent": {"Cl 3p": 52, "Ag 4d": 47, "the rest": 1}, "shares_of_the_lowest_empty_state_percent": {"Cl 3p": 6, "Ag 4d": 1, "the rest": 94}}, "structure": {"cell": {"a": 4.348, "b": 19.109, "c": 5.576}, "sites": [["Cs", "4c", 0, 0.0838, 0.25], ["Ag", "4c", 0, 0.3007, 0.25], ["Cl", "4c", 0, 0.4325, 0.25], ["Cl", "4c", 0, 0.724, 0.25]], "relaxed_in": "r²SCAN+rVV10", "starting_structure": "a measured one from the Crystallography Open Database"}, "ground_state": {"method": "r²SCAN+rVV10", "program": "our DFT code", "energy_above_hull_meV_per_atom": 0, "magnetic_order": "none"}, "notes_on_the_results": {"notes": ["The highest energy at which Cs 5p holds most of the states is −7.17 eV, and the next band begins 2.70 eV above that.", "The rest of the states lies in shells that aren't named, such as most elements' outer s, or in no orbital, as between the atoms. At the conduction-band bottom it is so large that the named shells are a poor description. Most metals' empty p shells aren't projected on, so their neighbours' counts and shares take in part of that weight."]}, "run_times": {"this_property": ["Our DFT code, r²SCAN+rVV10 single point with density of states (8 atoms, 180 k-points, 1,690-point k-mesh for the density of states): 21 s on 16 vCPUs (AMD EPYC)."]}}